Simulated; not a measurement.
{"formula": "CaAlO(BO3)", "space_group": "Ccc2", "property": "electric field gradients and quadrupole couplings", "method": {"name": "r²SCAN", "program": "dft", "known_error": "In our tests on 74 crystals, 83 quadrupole couplings of various elements lay typically 10% from the measured ones, and within 25% four times in five, though small ones can be far off."}, "notes": ["The gradients are for atoms at rest. Vzz is the tensor's principal value of largest size. A coupling is the size of eQVzz/h, for the isotope's tabulated quadrupole moment Q (Stone, IAEA, INDC(NDS)-0833, 2021). A site's number counts its element's sites in the structure's order.", "The remaining notes are on the crystal's structure and ground state.", "The gap in r²SCAN is typically 20 to 30% too narrow, by our tests."], "caution": "Some of these results are doubtful; see the notes after them.", "structure": {"cell": {"a": 8.264, "b": 15.223, "c": 5.75}, "sites": [["Ca", "8d", 0.1425, 0.0931, 0], ["Al", "8d", 0.0136, 0.2942, 0.2713], ["B", "8d", 0.2368, 0.3901, 0.5343], ["O", "8d", 0.0317, 0.2334, 0.018], ["O", "8d", 0.1308, 0.058, 0.5635], ["O", "8d", 0.1508, 0.3674, 0.7316], ["O", "8d", 0.1882, 0.3613, 0.3169]], "relaxed_in": "r²SCAN", "starting_structure": "a measured one from the Crystallography Open Database"}, "values": {"sites": {"Ca": {"Vzz_1e21_V_per_m2": -2.91, "asymmetry": 0.98, "isotope": "43Ca", "quadrupole_coupling_size_MHz": 2.87, "highest_NQR_line_MHz": 0.552}, "Al": {"Vzz_1e21_V_per_m2": -1.63, "asymmetry": 0.47, "Vzz_axis": "along c", "isotope": "27Al", "quadrupole_coupling_size_MHz": 5.77, "highest_NQR_line_MHz": 1.66}, "B": {"Vzz_1e21_V_per_m2": 2.64, "asymmetry": 0.24, "isotope": "11B", "quadrupole_coupling_size_MHz": 2.6, "highest_NQR_line_MHz": 1.31}, "O1": {"Vzz_1e21_V_per_m2": -3.22, "asymmetry": 0.65, "isotope": "17O", "quadrupole_coupling_size_MHz": 1.99, "highest_NQR_line_MHz": 0.559}, "O2": {"Vzz_1e21_V_per_m2": -4.55, "asymmetry": 0.9, "isotope": "17O", "quadrupole_coupling_size_MHz": 2.81, "highest_NQR_line_MHz": 0.757}, "O3": {"Vzz_1e21_V_per_m2": 6.11, "asymmetry": 0.38, "isotope": "17O", "quadrupole_coupling_size_MHz": 3.78, "highest_NQR_line_MHz": 1.11}, "O4": {"Vzz_1e21_V_per_m2": 6.08, "asymmetry": 0.22, "isotope": "17O", "quadrupole_coupling_size_MHz": 3.76, "highest_NQR_line_MHz": 1.12}}}, "ground_state": {"method": "r²SCAN", "program": "dft", "energy_above_hull_meV_per_atom": 10, "magnetic_order": "none"}, "notes_on_the_results": {"notes": ["By Löwdin's projections, Al's p orbital along the axis of Vzz holds 0.37 electrons, and the two across it 0.39 each on average. These counts move charge from anions to cations, so they compare only between sites with like neighbours, and to about 0.03 electron. So small an imbalance says little about the gradient.", "Where the asymmetry is near 1, Vzz's sign and axis say little."]}, "run_times": {"this_property": ["r²SCAN single point with electric field gradients (28 atoms, 120 k-points): 14 s on 16 vCPUs (AMD EPYC).", "r²SCAN single point (28 atoms, 120 k-points): 13 s on 16 vCPUs (AMD EPYC).", "Together these used 7.2 vCPU-minutes."]}}